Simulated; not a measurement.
{"formula": "InSiP3", "space_group": "Pnma", "property": "point defect", "of": {"defect": "In vacancy"}, "method": {"name": "HSE06 supercell at one k-point, with the atoms held where r²SCAN left them after a search in PBEsol, and corrected for its size", "program": "VASP 6.6.1, with our DFT code for the band gap and the permittivities, and pydefect 0.10.1 for the correction"}, "notes": ["Charges from +3 to −3 were calculated, in a supercell of 80 atoms whose images lie 12.2 Å apart. There, at one mean-value k-point, away from Γ, VASP relaxed 15 defect structures with PBEsol, and then, with r²SCAN, the best at each charge that the defect held. A relaxation stops, often at its first step in the second functional, once it is predicted to gain under 4 meV more in the first or 8 meV in the second, and that gain is counted. One that runs out of steps may have up to 50 meV left. The size correction (after Kumagai and Oba) uses a static permittivity of 19 to 27 by axis."], "caution": "Some of these results are doubtful; see the notes after them.", "values": {"host_band_gap_eV": 0.51, "stable_charges": null, "transition_levels": [{"charges": "0/-1", "above_valence_band_eV": null, "below_conduction_band_eV": null}, {"charges": "-1/-2", "above_valence_band_eV": null, "below_conduction_band_eV": null}, {"charges": "-2/-3", "above_valence_band_eV": null, "below_conduction_band_eV": null}]}, "structure": {"cell": {"a": 6.124, "b": 10.182, "c": 6.58}, "sites": [["In", "4a", 0, 0, 0], ["Si", "4c", 0.0005, 0.25, 0.4199], ["P", "4c", 0.1296, 0.25, 0.1011], ["P", "8d", 0.0968, 0.0665, 0.5927]], "relaxed_in": "r²SCAN", "starting_structure": "a calculated one from the Alexandria database"}, "ground_state": {"method": "r²SCAN", "program": "our DFT code", "energy_above_hull_meV_per_atom": 19, "magnetic_order": "none"}, "notes_on_the_results": {"notes": ["VASP then ran HSE06 on two of the defect's structures and on the perfect cell, with the atoms held. Those are the states that were stable in r²SCAN or might become so, and the hybrid hasn't tested any other charge. The valence-band top is the perfect cell's highest level, moved by r²SCAN's step from its k-point to the true top, and the gap of 0.5 eV is HSE06's by our DFT code.", "A carrier is widely spread in the hybrid. In so small a cell its exchange with itself and the size correction then make its level too deep, so that isn't settled. In our tests such acceptors came out 0.15 to 0.35 eV deeper than measured.", "As the Fermi level rises through the gap, the defect's charge seems to go from 0 to −1, then −2, then −3. (0/−1) isn't settled: at a charge of 0, a further hole may well be held like the one before it, but this method can't show by how much. (−1/−2) isn't settled: at a charge of −1, a further hole may well be held like the one before it, but this method can't show by how much. (−2/−3) isn't settled, and came out 0.17 eV above the valence-band top and 0.34 eV below the conduction-band bottom. It isn't known whether the defect can turn positive.", "Counting from the valence-band top, the study from r²SCAN's energies, in the same gap, has (0/−1) shallow, about 0.016 eV from the valence-band top by a hydrogen-like model; (−1/−2) shallow, about 0.063 eV from the valence-band top by a hydrogen-like model; (−2/−3) shallow, about 0.14 eV from the valence-band top by a hydrogen-like model.", "At a charge of −2, with one unpaired electron, its 6 nearest P (at first 2.63 to 2.83 Å away) move about 0.15 Å inwards. At a charge of −3, its 6 nearest P (at first 2.63 to 2.83 Å away) move about 0.1 Å inwards.", "At a charge of −2 a carrier has a wide orbital, which in so small a cell gains up to 0.08 eV too much by exchange with itself, so it may be bound that much less.", "The study in r²SCAN has these doubts, which the hybrid hasn't tested. Two or more of the vacancy's holes can bond the anions around it in many ways, and the search began from few of those. In our tests on cations' vacancies a wider one lowered some states by over 1 eV, and changed the stable charges of 25 of 38, mostly by adding a positive one low in the gap. So at the charges that hold that many holes the energy may be too high, and a stable charge or a level may be missing or wrong.", "The remaining notes are on the crystal's structure and ground state.", "In r²SCAN, a gap as narrow as this crystal's is often half the real one, or less."], "on_the_method": {"known_error": "This sort of defect wasn't checked systematically, but donors' levels deeper than 0.1 eV were 0.3 eV from measured ones on average, and anion vacancies' 0.5 eV."}}, "run_times": {"this_property": ["Our DFT code, r²SCAN single point (20 atoms, 24 k-points): 14 s on 4 vCPUs (Intel Xeon).", "Our DFT code, HSE06 single point with band energies, 3 runs (20 atoms, 54 k-points): from 1.9 min (bands at 2 k-points) to 6.5 min (bands at 14 k-points) on 32 vCPUs (Intel Xeon), summing to 13 min.", "Our DFT code, r²SCAN single point with band energies (20 atoms, 75 k-points, bands at 4 k-points): 19 s on 4 vCPUs (Intel Xeon).", "Our DFT code, r²SCAN DFPT Γ-point phonons, permittivity and Born charges with their ground state (20 atoms, 90 k-points, 360-point k-mesh for the density and further k-points of its own for the field's response): 3.6 min on 16 vCPUs (Intel Xeon).", "pydefect, finite-size charge corrections, 18 runs: 1 to 3 s each on 4 vCPUs (AMD EPYC), summing to 36 s.", "Its runs, timed or not, include those on the perfect crystal, and the semilocal search for the defect's structures."]}}